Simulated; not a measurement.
{"formula": "Hg(IO3)2", "space_group": "P2_1", "property": "orbital make-up of the electronic states", "method": {"name": "r²SCAN+rVV10, with Löwdin's projections of the states", "program": "our DFT code", "known_error": "In our tests on 61 crystals, our DFT code and VASP agreed within 0.05 eV on a centre and 1 point on a share nine times in ten, but another choice of orbitals often changes a share by 10 to 60% of itself, and typically moves a centre by 0.1 eV, or by 0.3 for an early metal's d and 0.7 for a metal's p."}, "notes": ["Our DFT code projects the states on free atoms' orbitals, made orthogonal by Löwdin's method, and our own script averages over energy, so counts and shares are approximate.", "A shell's centre is the mean energy of the middle 80% of its filled states, over all its element's atoms, and its marks are the means around their 10% and 90% points. Its count includes its share of the bonds, so a formally empty shell has one too.", "What a shell has below the lowest energy that is counted, as in the 2s bands of N, O and F, is left out, so its count can be short.", "Energies are from the valence-band top, and states are counted down to −12 eV, or −17 for Hg 5d. A shell may have gaps between its marks, so its centre is a mean and needn't be a level. Weight in a distant band can pull a mark far out, and the centre too.", "The shares of the highest filled and the lowest empty state are means over any states that are degenerate with them. Those within 0.3 eV can differ, since a flatter band nearby can outweigh that state.", "These states are calculated without spin–orbit coupling, which would split Hg 5d and I 5p.", "The remaining notes are on the crystal's structure and ground state.", "The gap in r²SCAN+rVV10 is typically 20 to 30% too narrow, by our tests."], "caution": "Some of these results are doubtful; see the notes after them.", "structure": {"cell": {"a": 5.707, "b": 5.616, "c": 8.915, "beta": 102.88}, "sites": [["Hg", "2a", 0.0792, 0, 0.1724], ["I", "2a", 0.2741, 0.4816, 0.5724], ["I", "2a", 0.4355, 0.5209, 0.1526], ["O", "2a", 0.0355, 0.6902, 0.5812], ["O", "2a", 0.1688, 0.3369, 0.0686], ["O", "2a", 0.2294, 0.3216, 0.7449], ["O", "2a", 0.3109, 0.6704, 0.3022], ["O", "2a", 0.3375, 0.7552, 0.0113], ["O", "2a", 0.4714, 0.1718, 0.3402]], "relaxed_in": "r²SCAN+rVV10", "starting_structure": "a measured one from the Crystallography Open Database"}, "values": {"filled_shells": {"Hg 5d": {"electrons_per_atom": 9.9, "centre_eV": -4.53, "lower_mark_eV": -5.9, "upper_mark_eV": -2.2}, "I 5p": {"electrons_per_atom": 2.2, "centre_eV": -5.14, "lower_mark_eV": -7.5, "upper_mark_eV": -2.1}, "O 2p": {"electrons_per_atom": 5.0, "centre_eV": -2.52, "lower_mark_eV": -6.0, "upper_mark_eV": -0.6}}, "shares_within_0.3_eV_of_the_valence_band_top_percent": {"O 2p": 79, "Hg 5d": 6, "I 5p": 6, "the rest": 10}, "shares_within_0.3_eV_of_the_conduction_band_bottom_percent": {"O 2p": 25, "I 5p": 18, "the rest": 57}, "shares_of_the_highest_filled_state_percent": {"O 2p": 78, "Hg 5d": 13, "I 5p": 3, "the rest": 6}, "shares_of_the_lowest_empty_state_percent": {"O 2p": 24, "I 5p": 16, "the rest": 59}}, "ground_state": {"method": "r²SCAN+rVV10", "program": "our DFT code", "energy_above_hull_meV_per_atom": 0, "magnetic_order": "none"}, "notes_on_the_results": {"notes": ["The rest of the states lies in shells that aren't named, such as most elements' outer s, or in no orbital, as between the atoms. At the conduction-band bottom it is so large that the named shells are a poor description. Most metals' empty p shells aren't projected on, so their neighbours' counts and shares take in part of that weight."]}, "run_times": {"this_property": ["Our DFT code, r²SCAN+rVV10 single point with density of states (18 atoms, 75 k-points, 700-point k-mesh for the density of states): 65 s on 16 vCPUs (AMD EPYC)."]}}